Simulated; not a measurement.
{"formula": "Nd3Au3Bi4", "space_group": "I-43d", "property": "surface energy and band edges", "of": {"face": "(2 1 1)", "terminations": ["Bi, with Nd at 0.52 Å beneath it as cut", "Au, with Bi at 0.08 Å beneath it as cut"]}, "method": {"name": "r²SCAN+rVV10 on a slab, with HSE06 for the band edges that are marked so", "program": "our DFT code", "known_error": "In our tests on ten faces, ionisation energies were on average 0.4 eV off in HSE06 and 0.8 in r²SCAN, and up to 1.1 and 1.7 too low (MgO), and seven faces' affinities 0.3 and 0.4 eV off on average, and up to 0.9 and 1.2; the surface energy is untested."}, "notes": ["The band edges given are the crystal's own.", "The surface stress is rough: in our test on one face of a metal, it went from 0.8 to 1.9 N/m with the mesh and the thickness.", "The cut breaks 15.7 Nd–Bi (3.48 to 3.59 Å), 6.3 Au–Bi (2.88 Å) and 6.3 Nd–Au (3.13 Å) bonds per nm², for the two new faces together.", "The slab's two sides differ, so its energy and stress are their means, and any pair of numbers is in the order of the terminations.", "The band edges leave out the 4f levels of Nd, which may really lie in the gap and set the ionisation energy or the affinity.", "The slab is bare and stoichiometric. A learned potential (PET-OMat) chose its cut and starting positions, from which r²SCAN+rVV10 relaxed it, with its middle held. A reconstruction may have been missed.", "The remaining notes are on the crystal's structure and ground state.", "Nd is calculated as trivalent, with its 4f electrons held in the core, so their moment and levels are left out. Its PAW file is pslibrary's, regenerated with an added f projector that was set by agreement with VASP.", "Without spin–orbit coupling, the gap in r²SCAN+rVV10 of a compound of Pb, Bi or Po can be far wider than the real one, as it is in PbTe and Bi₂Te₃."], "caution": "Some of these results are doubtful; see the notes after them.", "values": {"mean_surface_energy_J_per_m2": 1.07, "ionisation_energy_eV": [4.27, 4.77], "electron_affinity_eV": [3.68, 4.19], "ionisation_energy_hse06_eV": [4.29, 4.8], "electron_affinity_hse06_eV": [3.53, 4.04], "work_function_eV": [3.92, 4.43], "mean_tensile_surface_stress_averaged_over_directions_N_per_m": 1.3, "outer_atoms_move_out_from_slab_middle_A": [{"Bi": 0.05}, {"Au": -0.34}]}, "structure": {"cell": {"a": 10.212}, "sites": [["Nd", "12a", 0.375, 0, 0.25], ["Au", "12b", 0.875, 0, 0.25], ["Bi", "16c", 0.0887, 0.0887, 0.0887]], "relaxed_in": "r²SCAN+rVV10", "starting_structure": "a calculated one from the Materials Project", "slab": {"atoms": 100, "thickness_A": 20.8, "surface_cell": {"a": 8.84, "b": 14.44, "gamma": 90.0}}}, "ground_state": {"method": "r²SCAN+rVV10", "program": "our DFT code", "energy_above_hull_meV_per_atom": 0, "magnetic_order_without_4f_moments": "none"}, "notes_on_the_results": {"notes": ["The slab has no gap, because its faces have states of their own or charge passes between them. Moments or a larger reconstruction could open a gap and lower the energy.", "HSE06 was run on a mesh that is coarse for a slab with no gap, so its band edges are less sure.", "Spin–orbit coupling is left out, which can narrow the gap, and move a band edge by up to about 1 eV if that has Au or Bi character.", "Another cut of this face gives 1.07 J/m², as the mean of its two sides.", "The remaining notes are on the crystal's structure and ground state.", "A further run in VASP shows that spin–orbit coupling may open, close or invert a gap in the ground state."]}, "run_times": {"this_property": ["The learned potential PET-OMat, first guess at the structure, which DFT may not use (20 atoms): 7 s on 4 vCPUs (AMD EPYC).", "The learned potential PET-OMat, screening and relaxations of candidate slabs, 3 runs (at most 128 atoms): from 55 s (1 face) to 4.2 min (8 faces) on 16 vCPUs, summing to 6.1 min.", "Our DFT code, r²SCAN+rVV10 single point, 30 runs: from 16 s (40 atoms, 4 k-points, cell with vacuum) to 14 min (100 atoms, 28 k-points, cell with vacuum) on 16 vCPUs, summing to 2.1 h.", "Our DFT code, r²SCAN+rVV10 single point, 2 runs (20 atoms): 1.9 min (63 k-points) and 2.4 min (80 k-points) on 4 vCPUs (Intel Xeon).", "Our DFT code, r²SCAN+rVV10 relaxation in a fixed cell, 18 runs (cell with vacuum): from 62 s (40 atoms, 9 k-points, 7 steps) to 16 min (60 atoms, 25 k-points, 6 steps) on 16 vCPUs, summing to 88 min.", "Our DFT code, HSE06 single point with band energies (20 atoms, 3×3×3 k-mesh, bands at 3 k-points): 2.8 min on 16 vCPUs (AMD EPYC).", "Our DFT code, r²SCAN+rVV10 single point with band energies, 2 runs (20 atoms, bands at 1 k-point): 26 s (3×3×3 k-mesh) and 34 s (32 k-points) on 4 vCPUs (Intel Xeon).", "Our DFT code, r²SCAN+rVV10 single point with band energies (60 atoms, 49 k-points, bands at 20 k-points, cell with vacuum): 7.1 min on 16 vCPUs (Intel Xeon).", "Our DFT code, HSE06 single point, 5 runs (cell with vacuum): from 38 min (40 atoms, 9 k-points) to 87 min (60 atoms, 6 k-points) on 32 vCPUs (Intel Xeon), summing to 5.0 h.", "Our DFT code, HSE06 single point (40 atoms, 4 k-points, cell with vacuum): 1.7 h on 16 vCPUs (Intel Xeon).", "Together these used 251 vCPU-hours.", "These runs were for 6 cuts of its faces together."]}}